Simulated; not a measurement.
{"formula": "Ti2CS", "space_group": "P6_3/mmc", "property": "the elastic constants, and the bulk, shear and Young's moduli", "method": {"name": "small strains, starting from the crystal as relaxed in AM05", "program": "VASP 6.6.1", "run_in": "AM05", "as_run": ["VASP strained the relaxed crystal, in AM05."], "in_general": "The cell is strained slightly along each independent direction, its atoms are relaxed, and the elastic constants are read from the stresses, in the ground state's own method and magnetic order. The moduli are Hill's means for a dense polycrystal at 0 K. They say how a perfect crystal gives at first, and nothing of when it yields or breaks. Our DFT code, VASP or ABINIT gives the forces and stresses, and our own scripts fit the constants to them. Outside our DFT code they also relax the atoms, and they correct VASP's stress for its cutoff."}, "notes": ["VASP strained the relaxed crystal, in AM05."], "values": {"bulk_modulus_in_GPa": 196, "shear_modulus_in_GPa": 146, "Young's_modulus_in_GPa": 351}, "structure": {"cell": {"a": 3.16, "c": 11.143}, "sites": [["Ti", "4f", "1/3", "2/3", 0.5997], ["C", "2a", 0, 0, 0], ["S", "2c", "1/3", "2/3", 0.25]], "relaxed_in": "AM05", "starting_structure": "a measured one from the Crystallography Open Database"}, "notes_on_the_results": {"notes": ["Elastic constants in GPa (atoms relaxed under strains of about 2%, x along a and y in the plane of a and b): C₁₁ = 357, C₁₂ = 105, C₁₃ = 115, C₃₃ = 381, C₄₄ = 181.", "A polycrystal, by Hill's mean: bulk modulus 196 GPa, shear modulus 146 GPa, Young's modulus 351 GPa, Poisson's ratio 0.20."]}, "run_times": {"this_calculation": ["The learned potential PET-OMat, finite-difference Hessian to precondition DFT's relaxation, 4 runs (8 atoms): 8 to 10 s each on 4 vCPUs (Intel Xeon), summing to 36 s.", "VASP, AM05 relaxation in a fixed cell for the elastic constants, 4 runs (8 atoms, 2,646 k-points): from 4.5 min (2 steps) to 21 min (3 steps) on 16 vCPUs, summing to 49 min.", "Together these used 13 vCPU-hours."]}}